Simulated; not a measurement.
{"formula": "La3Ir2Sn4", "space_group": "C2/m", "property": "optical response and colour of a metal", "method": {"name": "r²SCAN", "program": "dft", "known_error": "In our tests on 21 metals, its reflectance near 633 nm missed the measured one by 4 percentage points in the median, but by 19 to 28 in copper, TiN and AuAl₂, and in an earlier test by 38 in VN."}, "notes": ["The spectrum is that of independent particles, without local fields or spin–orbit coupling. The free electrons' damping isn't calculated, but taken as 0.1 eV. The transitions between bands are smeared by 0.1 eV, and their lifetimes, which would smooth peaks and dips, are left out.", "A reflectance is a flat surface's at normal incidence, and the colour is that of its mirror reflection in daylight. They and ε are means over polarisations. The film is free-standing and has that mean ε, and the sunlight is AM1.5G. The sphere is far smaller than the wavelength, and a value for a range is a mean over photon energy.", "r²SCAN misplaces the f levels of La, so the transitions from or to them are unreliable.", "The lowest plasmon is taken as the first energy at which ε₁ rises through zero with an ε₂ under 2, or under 5 if that zero is sharp. The strongest peak of energy loss can lie far higher. Over 8 eV ε₁ often grazes zero, so the plasmon can be many eV wide, and another zero could have counted. Its energy hasn't been tested against measurement."], "values": {"unscreened_plasma_energy_of_free_electrons_eV": 2.58, "least_unscreened_plasma_energy_over_polarisations_eV": 1.86, "polarisation_of_plasmon_and_onset": "in the direction in which the crystal conducts best", "lowest_plasmon_eV": 13.5, "interband_onset_eV": null, "reflectance_percent": {"450 nm": 46, "550 nm": 46, "633 nm": 48, "650 nm": 49}, "permittivity_at_633_nm": {"ε1": 3.2, "ε2": 16}, "interband_ε2": {"0.5 eV": 42, "0.75 eV": 33, "1 eV": 26, "1.25 eV": 23, "1.5 eV": 20, "2 eV": 16, "3 eV": 13, "5 eV": 9.3}, "colour_CIELAB": {"L*": 74, "a*": 0, "b*": 1, "C*": 1}, "sunlight_absorbed_by_an_opaque_piece_percent": 50, "daylight_through_a_10_nm_film_percent": 28, "width_of_hyperbolic_range_eV": 0.0, "absorption_of_a_small_sphere_in_water_um2_per_um3": {"400 to 700 nm": 15, "700 to 1350 nm": 5.7}, "mean_interband_ε2_from_800_to_2500_nm": 28}, "structure": {"cell": {"a": 11.909, "b": 4.627, "c": 8.937, "beta": 106.56}, "sites": [["La", "2a", 0, 0, 0], ["La", "4i", 0.3724, 0, 0.313], ["Ir", "4i", 0.2987, 0, 0.6214], ["Sn", "4i", 0.095, 0, 0.392], ["Sn", "4i", 0.2948, 0, 0.9206]], "relaxed_in": "r²SCAN", "starting_structure": "a calculated one from the Alexandria database"}, "ground_state": {"method": "r²SCAN", "program": "dft", "energy_above_hull_meV_per_atom": 62, "magnetic_order": "none"}, "notes_on_the_results": {"notes": ["The free electrons' plasma energy is 2.58 eV (3.0 at 24° from a, 2.7 along b and 1.9 at 40° from c). The plasmon is given for light polarised in the direction in which the crystal conducts best. That polarisation's ε₁ first rises through zero at 0.96 eV, but with an ε₂ of 26 that is too damped to count as a plasmon. The lowest zero that is sharp, or has little loss, is the plasmon at 13.50 eV.", "For light polarised in the direction in which the crystal conducts best, the ε₂ of the transitions between bands is already over 1 at 0.3 eV, the lowest energy that is looked at, so no onset is given. A clear window, in which it stays under 1 just above the plasmon, is looked for only where the plasmon lies under 5 eV.", "At 633 nm, depending on the polarisation, the reflectance runs from 42 to 52%, a contrast of 10 points.", "The absorption of a small sphere of it in water has no strong, clear peak between 0.5 and 5 eV, but rises to 54 μm² per μm³ by 5 eV. The sphere's plasmon needs ε₁ near −3.5 and a small ε₂.", "From 0.3 eV, the lowest energy that is looked at, to 0.95 eV, ε₁ is negative for one polarisation and positive for another, and that is the widest of several such stretches. But to count as hyperbolic it has to be larger in size than ε₂ in both, and no such range is 0.05 eV wide. Within that stretch it comes nearest at 0.37 eV, where ε is −33 + 85i at 27° from a and 15 + 39i at 44° from c."]}, "run_times": {"this_property": ["r²SCAN single point with independent-particle optics (9 atoms, 240 k-points, 120-point k-mesh for the optics, 175 bands, k·p interpolation between the k-points): 2.9 min on 4 vCPUs (AMD EPYC)."]}}